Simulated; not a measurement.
{"step": "CH3NH* → CH3* + NH*", "face": "Co(0001)", "about": "Part of a network of reactions for the thermal atomic layer deposition of Co on itself. The slab was cut from the crystal at rev-vdW-DF2's lattice (a = 2.478, c = 4.003 Å), and is 6.0 Å thick, with its lowest 50% of atoms held. It's a magnet in rev-vdW-DF2, with up to 1.7 μB on an atom, and the learned potentials that proposed its structures take no spin. In rev-vdW-DF2's tests of this slab with Cl, CO and an adatom, a finer k-mesh than the energies' moved an energy of adsorption by up to 0.02 eV (1.2%), a wider cell (where the site was the same) by 0.01 eV (0.7%), and more held layers by 0.02 eV (0.9%), where the percentages are of those energies' mean size. r²SCAN+rVV10 makes the clean slab a stronger magnet than rev-vdW-DF2 does (1.80 μB an atom against 1.67), and can stand apart on it: counted from CH₄ and H₂, it puts a C atom 0.67 eV higher, against at most 0.13 on the pure metals without spin.", "method": "Plane-wave PAW DFT in our DFT code. rev-vdW-DF2 made the structures and vibrations, from starts that learned potentials proposed, and r²SCAN+rVV10, optB88-vdW and RPBE are single points on those structures. optB88-vdW is close kin to rev-vdW-DF2, so their agreement shows little, and RPBE has no dispersion, so it binds large fragments too weakly. A star marks what is adsorbed. Each fragment is alone in its cell on a clean face, where a film that grows is crowded and rough. Energies are electronic, with no zero-point energy unless they say so. The slab is Co64, with its lowest 32 atoms held, in a cell of 0.85 nm² by 22.5 Å, with a dipole correction. Its k-mesh is 2×2 shifted for structures and 3×3 shifted for energies, which are extrapolated from a Gaussian smearing of 0.2 eV. Each energy had a search for lower electronic states. rev-vdW-DF2's also tested for a magnet, and the other methods have spin only where it found one. Wavenumbers are with the slab held still, so by the reduced mass the stretch of a bond to one of its atoms is too low, by up to about half where that atom is much the lighter. Reactants and products are each at their lowest found, and apart, from runs that aren't among those timed here. Atoms count as bonded within 1.22 times the sum of their covalent radii plus 0.1 Å, and hollows of different stacking aren't told apart.", "search": "The learned potential PET-MAD began 18 scans and 40 guesses with the bonds half made, and refined the lowest, which it also tried at 24 other places. Another learned potential climbed from 32 copies of the lowest tops. DFT tried 3 of the lowest paths, and a lower one may exist. Moves between sites and conformers are taken to be faster than the step. One calculator jumped between all these structures, which is the likely cause of any warning on its trajectory's energy.", "known_errors": ["Against 15 barriers of small molecules on Ru, Rh, Ir and NiAl, derived from measurements (three are those of functionals that match molecular beams, one of them RPBE), the mean absolute error was 0.41 eV (46% of the mean size) in rev-vdW-DF2, 0.50 (55%) in r²SCAN+rVV10, 0.35 (39%) in optB88-vdW and 0.16 (18%) in RPBE. On average rev-vdW-DF2 put the 7 from the gas 0.56 eV (77%) too low, the 5 splittings on the surface 0.29 eV (31%) too low and the 3 recombinations 0.28 eV (22%) too high. In rev-vdW-DF2, 29 differences between them of over 0.2 eV (0.87 on average) were 58% off, and 86% had the right sign. So rev-vdW-DF2 missed our pass mark (0.2 eV and 25%, with differences under 50% off and 85% right in sign). RPBE met it. Trends between faces are barely tested. No measured case had a halogen, a precursor or a large ligand, or was on Mo or a silicide.", "A random 162 steps were searched again on PET-MAD alone, about three times as hard and from another seed. In rev-vdW-DF2 its top was over 0.1 eV lower (about 14% of a typical barrier) in 24, and that much higher in 11. Only 10 of the lower ones were converged saddles that lead to the products, and those were at most 0.5 eV lower.", "As a test of the program alone, VASP made r²SCAN+rVV10 single points on the same structures for 1099 steps of smaller fragments without spin. Its barriers differed from our DFT code's by a mean 0.004 eV (0.6% of their mean size), and by at most 0.03."], "outcome": "The top is a saddle that was converged on DFT's forces, with a negative curvature along its mode. DFT relaxations from its two sides gave the structures before and after it. Those could stop at 0.05 eV/Å, so either may be a shelf and no true minimum.", "top_above_the_reactants_eV": {"rev-vdW-DF2": 1.14, "r²SCAN+rVV10": 1.26, "optB88-vdW": 1.18, "RPBE": 1.3, "range": "0.16 eV, 13% of their mean size (0.12 eV without RPBE)"}, "reaction_energy_eV": {"rev-vdW-DF2": -0.63, "r²SCAN+rVV10": -0.54, "optB88-vdW": -0.53, "RPBE": -0.32, "range": "0.31 eV, 61% of their mean size (0.10 eV without RPBE)", "signs": "agree"}, "rates": {"about": "By transition-state theory, at kT/h over the highest in free energy of the top and the two sides, with no tunnelling, diffusion or count of equivalent paths. Where two fragments meet, a constant is per site, and is to be multiplied by both coverages. The adsorbate's atoms vibrate harmonically on a rigid slab, with imaginary modes and those under 50 cm⁻¹ raised to that, which understates the entropy of what is loosely bound.", "°C": [200, 300, 400], "forward": {"rev-vdW-DF2_zero_point_change_to_the_top_eV": -0.11, "rev-vdW-DF2_prefactor_over_the_top_at_300_°C_per_s": "5.5e+12", "log10_rate_constant_per_s": {"rev-vdW-DF2": [1.6, 3.6, 5.1], "r²SCAN+rVV10": [0.4, 2.6, 4.2], "optB88-vdW": [1.2, 3.3, 4.8], "RPBE": [0.0, 2.3, 3.9], "range": [1.6, 1.3, 1.2], "range_without_RPBE": [1.2, 1.0, 0.9]}}, "backward": {"rev-vdW-DF2_zero_point_change_to_the_top_eV": 0.04, "rev-vdW-DF2_prefactor_over_the_top_at_300_°C_per_s": "2.0e+13", "log10_rate_constant_per_s": {"rev-vdW-DF2": [-6.0, -2.6, -0.2], "r²SCAN+rVV10": [-6.3, -2.9, -0.4], "optB88-vdW": [-5.4, -2.1, 0.2], "RPBE": [-4.4, -1.3, 0.9], "range": [1.9, 1.6, 1.3], "range_without_RPBE": [0.9, 0.8, 0.6]}}}, "in_rev-vdW-DF2": {"apart": {"CH3NH*": "N to 2 Co", "CH3*": "C to 3 Co", "NH*": "N to 3 Co"}, "along_the_path": {"before": {"eV_against_the_top_on_the_structures_mesh": -1.15, "parting_C1–N5_Å": 1.48, "bonded": "N to 2 Co"}, "top": {"eV_against_the_top_on_the_structures_mesh": 0.0, "parting_C1–N5_Å": 1.92, "bonded": "C to 1 Co; N to 3 Co"}, "after": {"eV_against_the_top_on_the_structures_mesh": -1.59, "parting_C1–N5_Å": 3.11, "bonded": "C to 3 Co; N to 3 Co"}}, "at_the_top": {"bonds_to_the_slab_Å": {"C1–Co(s)": [2.23], "N5–Co(s)": [1.91, 1.91, 1.93]}, "own_bonds_Å": {"C1–H2": 1.11, "C1–H3": 1.09, "C1–H4": 1.09, "N5–H6": 1.02}, "bader_charge_e": -0.55, "bader_charges_e": {"C1": -0.07, "H2": 0.05, "H3": 0.04, "H4": 0.04, "N5": -1.0, "H6": 0.4}, "work_function_eV": {"clean": 5.21, "with_it": 4.43}, "d_band_centre_of_the_bonded_atoms_when_clean_eV": -1.39, "moment_of_the_cell_μB": {"clean": 106.89, "with_it": 105.8}, "largest_move_of_a_slab_atom_Å": 0.18, "wavenumbers_cm-1": "575i 100 215 229 279 377 430 486 710 833 1044 1139 1363 1384 2845 3029 3112 3374", "structure_Å": "C1 0.00 0.00 2.41; H2 -0.92 -0.53 2.07; H3 -0.26 0.91 2.95; H4 0.65 -0.69 2.95; N5 1.36 0.79 1.31; H6 1.82 1.06 2.19; Co(s) 0.01 0.01 0.18; Co(s) 2.55 -0.02 0.05; Co(s) 1.25 2.21 0.05"}}, "run_times": ["a search for a fragment's poses with the learned potential PET-MAD (70 atoms): 152 s on 16 vCPUs (AMD EPYC).", "a search for a step's saddles with the learned potential PET-MAD (70 atoms): 2,163 s on 16 vCPUs (Intel Xeon).", "rev-vdW-DF2 search for a saddle and its ends in our DFT code, with the learned potential PET-MAD choosing the steps, 2 runs (70 atoms): 717 to 1,240 s each on 16 vCPUs (AMD EPYC, Intel Xeon).", "rev-vdW-DF2 relaxation of a slab in our DFT code (64 atoms): 82 s on 16 vCPUs (Intel Xeon).", "rev-vdW-DF2 single point on a slab in our DFT code, with a search for lower electronic states, 3 runs (64 to 70 atoms): 138 to 294 s each on 16 vCPUs (Intel Xeon).", "r²SCAN+rVV10 single point on a slab in our DFT code, with a search for lower electronic states, 2 runs (64 to 70 atoms): 241 to 1,015 s each on 16 vCPUs (AMD EPYC, Intel Xeon).", "optB88-vdW single point on a slab in our DFT code, with a search for lower electronic states, 2 runs (64 to 70 atoms): 277 to 290 s each on 16 vCPUs (Intel Xeon).", "RPBE single point on a slab in our DFT code, with a search for lower electronic states, 2 runs (64 to 70 atoms): 124 to 206 s each on 16 vCPUs (AMD EPYC).", "searches for saddles and their ends with a learned potential, and not DFT (70 atoms): 5 s on one shared H100.", "rev-vdW-DF2 force constants of an adsorbate by finite differences in our DFT code (70 atoms): 640 s on 16 vCPUs (AMD EPYC)."]}